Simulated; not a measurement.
{"formula": "SrCa3Hf4O12", "space_group": "Pm", "property": "point defect", "of": {"defect": "Ca on Sr's site"}, "method": {"name": "HSE06 supercell at one k-point, with the atoms held where r²SCAN left them after a search in PBEsol, and corrected for its size", "program": "VASP 6.6.1, with our DFT code for the band gap and the permittivities, and pydefect 0.10.1 for the correction"}, "notes": ["Charges from +2 to −2 were calculated, in a supercell of 80 atoms whose images lie 11.2 Å apart. There, at one mean-value k-point, away from Γ, VASP relaxed 17 defect structures with PBEsol, and then, with r²SCAN, the best at each charge that the defect held. A relaxation stops, often at its first step in the second functional, once it is predicted to gain under 4 meV more in the first or 8 meV in the second, and that gain is counted. One that runs out of steps may have up to 50 meV left. The size correction (after Kumagai and Oba) uses a static permittivity of 24 to 37 by axis.", "An electron that might trap itself beside it wasn't sought.", "The remaining notes are on the crystal's structure and ground state.", "The gap in r²SCAN is typically 20 to 30% too narrow, by our tests."], "caution": "Some of these results are doubtful; see the notes after them.", "structure": {"cell": {"a": 5.61, "b": 8.022, "c": 5.752, "beta": 89.91}, "sites": [["Sr", "1a", -0.0015, 0, -0.0039], ["Ca", "1a", 0.4754, 0, 0.5063], ["Ca", "1b", 0.4986, 0.5, 0.415], ["Ca", "1b", 0.9782, 0.5, 0.9064], ["Hf", "2c", 0.4884, 0.2531, 0.9591], ["Hf", "2c", 0.9896, 0.2522, 0.4565], ["O", "1a", 0.5664, 0, 0.9201], ["O", "1a", 0.8894, 0, 0.4405], ["O", "1b", 0.0891, 0.5, 0.4894], ["O", "1b", 0.3858, 0.5, 1.0015], ["O", "2c", 0.1965, 0.2093, 0.7491], ["O", "2c", 0.2914, 0.1982, 0.2582], ["O", "2c", 0.6947, 0.3063, 0.6648], ["O", "2c", 0.7904, 0.3024, 0.1591]], "relaxed_in": "r²SCAN", "starting_structure": "a calculated one from the Materials Project"}, "values": {"stable_charges": null, "transition_levels": null}, "ground_state": {"method": "r²SCAN", "program": "our DFT code", "energy_above_hull_meV_per_atom": 8, "magnetic_order": "none"}, "notes_on_the_results": {"notes": ["VASP then ran HSE06 on three of the defect's structures and on the perfect cell, with the atoms held. Those are the states that were stable in r²SCAN or might become so, and the hybrid hasn't tested any other charge. The valence-band top is the perfect cell's highest level, moved by r²SCAN's step from its k-point to the true top, and the gap of 6.1 eV is HSE06's by our DFT code. These values leave out spin–orbit coupling, which narrows the ground state's gap by 0.08 eV.", "Its levels in HSE06 aren't settled, since the study in r²SCAN, with self-interaction taken out, traps a hole on it, and the hybrid binds it less than that study does, and by under 0.6 eV if at all, on a structure from that study.", "Counting from the valence-band top, the study from r²SCAN's energies, in the same gap, has (+1/0) at 0.72 eV. That study's energy at a charge of +1 isn't plain r²SCAN's, whose self-interaction tends to spread a carrier. The trapped hole's energy is taken from its orbital, as calculated in the same structure without that carrier. Not all of that study's levels are settled.", "These further numbers aren't settled. By HSE06's own states, at +2, +1 and 0, the metastable (+1/0) lies 0.38 eV above the valence-band top, and (+2/0) lies 0.43 eV above the valence-band top."], "on_the_method": {"known_error": "This sort of defect wasn't checked systematically, but donors' levels deeper than 0.1 eV were 0.3 eV from measured ones on average, and anion vacancies' 0.5 eV."}}, "run_times": {"this_property": ["Our DFT code, r²SCAN single point (20 atoms, 36 k-points): 23 s on 4 vCPUs (Intel Xeon).", "Our DFT code, HSE06 single point with band energies (20 atoms, 24 k-points, bands at 1 k-point): 90 s on 16 vCPUs (Intel Xeon).", "Our DFT code, r²SCAN single point with band energies (20 atoms, 84 k-points, bands at 4 k-points): 39 s on 4 vCPUs (Intel Xeon).", "Our DFT code, r²SCAN DFPT Γ-point phonons, permittivity and Born charges with their ground state (20 atoms, 36 k-points, further k-points of its own for the field's response): 93 s on 16 vCPUs (AMD EPYC).", "pydefect, finite-size charge corrections, 25 runs: 1 to 4 s each on 4 vCPUs (AMD EPYC), summing to 58 s.", "Its runs, timed or not, include those on the perfect crystal, and the semilocal search for the defect's structures."]}}